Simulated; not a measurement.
{"formula": "BiTe2Br4", "space_group": "P-1", "property": "surface energy and band edges", "of": {"face": "(0 1 0)", "terminations": ["Br, with Br at 1.39 Å beneath it as cut", "Te, with Te at 0.66 Å beneath it as cut"]}, "method": {"name": "r²SCAN+rVV10 on a slab", "program": "dft"}, "notes": ["The cut isn't flat, but goes round some atoms.", "The cut breaks only long contacts, 1.6 Te–Br (3.19 Å) per nm², for the two new faces together.", "The slab's two sides differ, so its energy and stress are their means, and any pair of numbers is in the order of the terminations.", "The slab is bare and stoichiometric. A learned potential (PET-OMat) chose its cut.", "The values leave out spin–orbit coupling."], "caution": "Some of these results are doubtful; see the notes after them.", "structure": {"cell": {"a": 7.179, "b": 7.677, "c": 9.169, "alpha": 93.23, "beta": 102.15, "gamma": 93.12}, "sites": [["Bi", "2i", 0.2156, 0.4068, 0.3854], ["Te", "2i", 0.2676, 0.8679, 0.0112], ["Te", "2i", 0.3878, 0.0459, 0.7999], ["Br", "2i", 0.0556, 0.0654, 0.3215], ["Br", "2i", 0.1337, 0.4452, 0.7052], ["Br", "2i", 0.2966, 0.4149, 0.113], ["Br", "2i", 0.4288, 0.7533, 0.4629]], "relaxed_in": "r²SCAN+rVV10", "starting_structure": "a calculated one from the Materials Project", "slab": {"atoms": 42, "thickness_A": 22.9, "surface_cell": {"a": 7.18, "b": 9.17, "gamma": 77.9}}}, "values": {"mean_surface_energy_J_per_m2": null, "ionisation_energy_eV": null, "electron_affinity_eV": null}, "ground_state": {"method": "r²SCAN+rVV10", "program": "dft", "energy_above_hull_meV_per_atom": 18, "magnetic_order": "none"}, "notes_on_the_results": {"notes": ["As cut, the slab seems to have an electric field inside, from a polar cut or from charge that passes between its sides, and it wasn't relaxed. Another termination of this face needn't have one. Such a field tilts a slab's levels, and makes its energy depend on its thickness. So its figures are unreliable, and none is given as a value.", "The remaining notes are on the crystal's structure and ground state.", "Spin–orbit coupling narrows the gap in r²SCAN+rVV10 little, if at all. In our tests on such compounds of Pb, Bi or Po, that gap was typically 20 to 30% narrower than HSE06's, which may itself be too wide."], "on_the_method": {"known_error": "None applies, since it gives no value."}}, "run_times": {"this_property": ["The learned potential PET-OMat, first guess at the structure, which DFT may not use (14 atoms): 13 s on 4 vCPUs (Intel Xeon).", "The learned potential PET-OMat, screening and relaxations of candidate slabs, 3 runs (at most 128 atoms): from 52 s (1 face) to 6.6 min (14 faces) on 16 vCPUs (AMD EPYC), summing to 8.5 min.", "r²SCAN+rVV10 relaxation in a fixed cell, 6 runs (cell with vacuum): from 30 s (28 atoms, 6 k-points, 6 steps) to 67 s (42 atoms, 6 k-points, 9 steps) on 16 vCPUs (AMD EPYC), summing to 5.3 min.", "r²SCAN+rVV10 single point, 14 runs: from 8 s (14 atoms, 36 k-points) to 2.7 min (42 atoms, 48 k-points, cell with vacuum) on 16 vCPUs (AMD EPYC), summing to 7.9 min.", "r²SCAN+rVV10 single point, 2 runs (14 atoms): 18 s (20 k-points) and 20 s (24 k-points) on 4 vCPUs (AMD EPYC).", "r²SCAN+rVV10 single point with band energies, 4 runs: from 9 s (14 atoms, 36 k-points, bands at 1 k-point) to 91 s (70 atoms, 4 k-points, bands at 14 k-points, cell with vacuum) on 16 vCPUs (AMD EPYC), summing to 3.3 min.", "r²SCAN+rVV10 single point with band energies (14 atoms, 18 k-points, bands at 1 k-point): 16 s on 4 vCPUs (AMD EPYC).", "HSE06 single point with band energies (14 atoms, 36 k-points, bands at 5 k-points): 30 s on 32 vCPUs (AMD EPYC).", "HSE06 single point, 3 runs (4 k-points, cell with vacuum): from 55 s (28 atoms) to 1.9 min (42 atoms) on 16 vCPUs (AMD EPYC), summing to 3.9 min.", "Together these used 8.1 vCPU-hours.", "These runs were for 4 cuts of its faces together."]}}